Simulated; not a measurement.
{"formula": "Na2Ba3PaS6", "space_group": "C2/m", "property": "band gap", "method": {"name": "HSE06, without phonons or spin–orbit coupling", "program": "dft", "known_error": "We have no test on such magnets, and in our tests on four magnetic dioxides of actinides HSE06 missed the measured gap by 0.3 eV on average."}, "notes": ["Spin–orbit coupling, which is left out, splits a partly filled f shell, and may change this gap markedly.", "Coordinates of k are in the reciprocal axes of the conventional cell.", "The remaining notes are on the crystal's structure and ground state.", "Few compounds of Pa have been made, so a missing competing phase is likelier than usual.", "A partly filled 5f shell has several states in r²SCAN, and a calculation can end in one that is up to 0.1 eV per atom above the lowest, with another gap and another ranking of the magnetic orders.", "r²SCAN puts the filled 5f levels of protactinium too high and the empty ones too low, so the real gap may be much wider than r²SCAN's.", "r²SCAN+rVV10 can choose the wrong magnetic order, or give one to a crystal that really has none."], "caution": "The crystal's structure or ground state is in some doubt; see the notes after the results.", "values": {"band_gap_eV": 1.9, "gap_type": "direct", "valence_top_at": "zone-boundary point k = (0, 1, 0)", "conduction_bottom_at": "zone-boundary point k = (0, 1, 0)", "least_direct_gap_eV": 1.9, "band_gap_with_spin_orbit_eV": null}, "structure": {"cell": {"a": 7.455, "b": 12.897, "c": 7.372, "beta": 109.26}, "sites": [["Na", "4g", 0, 0.165, 0], ["Ba", "2c", 0, 0, 0.5], ["Ba", "4h", 0, 0.3258, 0.5], ["Pa", "2b", 0, 0.5, 0], ["S", "4i", 0.2696, 0, 0.2299], ["S", "8j", 0.2298, 0.345, 0.2222]], "relaxed_in": "r²SCAN+rVV10", "starting_structure": "a calculated one from the Alexandria database"}, "ground_state": {"method": "r²SCAN+rVV10", "program": "dft", "energy_above_hull_meV_per_atom": 50, "band_gap_eV": 0.52, "band_gap_with_spin_orbit_eV": 0.38, "magnetic_order": "ferromagnetic", "kind_of_order_is_decided_in_this_method": false}, "notes_on_the_results": {"notes": ["Both edges belong to the majority spin.", "The valence bands are as high at Γ, to within 0.01 eV.", "HSE06 with spin–orbit coupling isn't set up here for magnets. The change that the coupling makes in r²SCAN+rVV10 would leave a gap of 1.76 eV, but what it does to this partly filled shell there needn't hold in HSE06.", "The remaining notes are on the crystal's structure and ground state.", "The ground state's moments on protactinium are the spins alone, without the orbital moments that spin–orbit coupling brings. The real moments on protactinium, and their order, may be quite different, or they may vanish.", "The magnetic order is undecided, since the lowest states are too close to rank with confidence. The spins lie 7.4 Å or more apart and hardly couple, so they would be paramagnetic at all but the lowest temperatures.", "The gap depends on the order: in r²SCAN+rVV10 and on the same k-points, another state, with opposed spins and no net moment, has a gap that is 0.06 eV wider."]}, "run_times": {"this_property": ["HSE06 single point with band energies, 2 runs (12 atoms, 3×3×3 k-mesh, bands at 6 k-points, spin-polarised): 5.4 to 8.1 min each on 16 vCPUs (Intel Xeon).", "PBEsol+U single point, 2 runs (12 atoms, 8 k-points, spin-polarised): 6 to 7 s each on 4 vCPUs (AMD EPYC).", "PBEsol+U search for the lowest filling of the orbitals (12 atoms, 8 k-points, spin-polarised, light settings): 5 s on 4 vCPUs (AMD EPYC).", "Together these used 3.6 vCPU-hours."]}}